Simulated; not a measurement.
{"formula": "Bi4Ge3O12", "space_group": "I-43d", "property": "vacancy", "of": {"defect": "O vacancy", "charge": 0}, "method": {"name": "r²SCAN supercell, relaxed in a fixed cell", "program": "dft", "known_error": "In 25 pure metals the vacancy's energy was 0.3 eV from the measured one on average and up to 1.1 eV off, and O's in twelve oxides 0.8 eV and up to 1.9; no alloy or metallic compound was checked, and of magnetic compounds only two oxides, whose O vacancies were 0.3 and 0.9 eV too high."}, "notes": ["It is in a supercell of 76 atoms that repeats every 10.5 Å.", "In the compound the chemical potential of O is at most its element's, and wherever it is lower, the vacancy costs less by as much.", "Only the neutral defect was calculated, though in a crystal with a gap a charged one may cost less.", "The values leave out spin–orbit coupling.", "The remaining notes are on the crystal's structure and ground state.", "With spin–orbit coupling a gap in r²SCAN is usually too narrow, so it needn't be nearer the real one than the gap without."], "caution": "The crystal's structure or ground state is in some doubt; see the notes after the results.", "structure": {"cell": {"a": 10.543}, "sites": [["Bi", "16c", 0.0865, 0.0865, 0.0865], ["Ge", "12a", 0.375, 0, 0.25], ["O", "48e", 0.0383, 0.1237, 0.6804]], "relaxed_in": "r²SCAN", "starting_structure": "a measured one from the Crystallography Open Database"}, "values": {"formation_energy_with_its_atom_put_in_its_element_eV": 3.53, "the_same_with_no_atom_moved_eV": 4.2, "element_as": "O₂ molecules", "change_of_net_moment_muB": 0.0}, "ground_state": {"method": "r²SCAN", "program": "dft", "energy_above_hull_meV_per_atom": 0, "magnetic_order": "none"}, "notes_on_the_results": {"notes": ["Relaxing moves the nearest atom, Ge, by 0.29 Å inwards. The only distance that shortens by 0.4 Å or more, to under 3.6 Å, is Bi–Ge, from 3.61 to 3.03 Å.", "The crystal's gap in r²SCAN is 4.18 eV, and the vacancy leaves 2.0 electrons in it, about 0.5 eV above the valence band, and 2.0 empty states in it, about 3.9 eV above the valence band.", "A learned potential (PET-OMat) gave DFT its first guess, and found no other low minimum by pushing the atoms around this vacancy. From the undistorted crystal, DFT reached the same energy.", "The remaining notes are on the crystal's structure and ground state.", "The ground state's band edges weren't searched for again with spin–orbit coupling, so its gap with that may be too wide.", "Without spin–orbit coupling, a wide gap in r²SCAN of an oxide of Bi is typically within about 10% of the measured edge of absorption."]}, "run_times": {"this_property": ["The learned potential PET-OMat, relaxations of a supercell with a vacancy (75 atoms, 1 defect position): 85 s on 16 vCPUs (AMD EPYC).", "r²SCAN relaxation in a fixed cell, 2 runs (4 k-points): 29 s (75 atoms, 8 steps) and 32 s (76 atoms, 6 steps) on 16 vCPUs (AMD EPYC).", "r²SCAN relaxation in a fixed cell (75 atoms, 4 k-points, 9 steps): 60 s on 4 vCPUs (Intel Xeon 6975P-C).", "r²SCAN single point, 4 runs (75 atoms): from 26 s (4 k-points, spin-polarised) to 76 s (3×3×3 k-mesh) on 16 vCPUs (AMD EPYC), summing to 2.9 min.", "r²SCAN single point, 3 runs: from 14 s (38 atoms, 2×2×2 k-mesh) to 43 s (75 atoms, 4 k-points) on 4 vCPUs, summing to 82 s.", "r²SCAN single point (75 atoms, 4 k-points, spin-polarised): 3 s on one H100 GPU.", "Together these used 94 vCPU-minutes and 3 s of an H100.", "Its runs, timed or not, include those on the perfect crystal, but not any shared ones behind its element's energy."]}}